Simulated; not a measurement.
{"formula": "RhCu6Zn", "space_group": "P-6m2", "property": "relaxed structure and formation energy", "method": {"name": "r²SCAN", "program": "dft", "known_error": "On alloys and other crystals with few anions or none in our tests, it missed measured formation enthalpies by 0.05 eV per atom and volumes by 1.5% on average. Its competing phases and elements may have used any of our builds. Put on one zero, their energies agreed within 0.13 meV per atom in nine of ten, but about one magnetic run in fifty ended in another state."}, "notes": ["A learned potential took the relaxation's first steps, and DFT finished it. No distortion of lower symmetry was looked for, except any that an order of spins or orbitals brings, so the crystal may be unstable against one.", "The hull is built from a list of measured and predicted phases of these elements, in the same method. Most of those were relaxed by a learned potential and then loosely by DFT, which in a few left the potential's cell as it was.", "In our tests the cohesive energies of 22 transition metals missed by 0.4 eV per atom on average, and a compound carries its elements' errors in proportion.", "The states at the Fermi level are averaged over about 0.1 eV.", "A label such as Cu1 counts that element's sites, in the structure's order.", "The formation energy is relative to fcc Rh, fcc Cu and hcp Zn.", "Our list of phases has no other structure of this formula, so none was compared."], "structure": {"cell": {"a": 5.152, "c": 4.191}, "sites": [["Rh", "1a", 0, 0, 0], ["Cu", "3j", 0.502, 0.498, 0], ["Cu", "3k", 0.8319, 0.1681, 0.5], ["Zn", "1d", "1/3", "2/3", 0.5]], "relaxed_in": "r²SCAN", "before_relaxation": {"source": "a calculated one from the Alexandria database", "space_group": "P-6m2", "cell": {"a": 5.23, "c": 4.239}, "sites": [["Rh", "1a", 0, 0, 0], ["Cu", "3j", 0.5021, 0.4979, 0], ["Cu", "3k", 0.832, 0.168, 0.5], ["Zn", "1d", "1/3", "2/3", 0.5]]}}, "values": {"formation_energy_eV_per_atom": -0.022, "energy_above_hull_meV_per_atom": 87, "cohesive_energy_eV_per_atom": 3.81, "band_gap_eV": 0.0, "states_at_fermi_level_per_eV_per_atom": 0.42, "unenhanced_sommerfeld_coefficient_mJ_per_K2_per_mol_of_atoms": 0.99, "density_g_per_cm3": 9.47, "volume_Å3_per_atom": 12.04, "magnetic_order": "none", "dimensions_of_bonding": 3, "is_polar": false, "nearest_neighbours_Å": {"Cu–Cu": 2.55, "Cu–Zn": 2.58, "Rh–Cu": 2.58}, "neighbours": {"Rh": "12 Cu at 2.58 Å [anticuboctahedron]", "Cu1": "8 Cu (2 at 2.55, 4 at 2.56 and 2 at 2.61 Å), 2 Rh at 2.58 Å and 2 Zn at 2.58 Å [anticuboctahedron]", "Cu2": "8 Cu (2 at 2.55, 4 at 2.56 and 2 at 2.60 Å), 2 Zn at 2.58 Å and 2 Rh at 2.58 Å [anticuboctahedron]", "Zn": "12 Cu at 2.58 Å [anticuboctahedron]"}, "shortest_distances_of_other_pairs_Å": {"Rh–Zn": 3.64}, "lowest_mixture_of_other_formulas": [{"formula": "Cu", "share_of_atoms": 0.75}, {"formula": "RhZn", "space_group": "Pm-3m", "share_of_atoms": 0.25, "formation_energy_eV_per_atom": -0.436, "structure_is_from": "the Materials Project"}], "energy_above_that_mixture_meV_per_atom": 87}, "notes_on_the_results": {"notes": ["No lower state came from starting with parallel or opposed spins."]}, "run_times": {"relaxation_and_ground_state": ["The learned potential PET-MAD, first guess at the structure, which DFT may not use (8 atoms): 11 s on 4 vCPUs (Intel Xeon).", "r²SCAN single point, 10 runs: from 11 s (8 atoms, 441 k-points, light settings) to 34 s (16 atoms, 245 k-points, spin-polarised, light settings) on 4 vCPUs, summing to 2.8 min.", "r²SCAN single point, 2 runs (16 atoms, spin-polarised, light settings): 18 s (240 k-points) and 26 s (216 k-points) on 16 vCPUs.", "r²SCAN relaxation (8 atoms, 441 k-points, 6 steps): 20 s on 4 vCPUs (AMD EPYC).", "r²SCAN single point with band energies (8 atoms, 640 k-points, bands at 209 k-points): 37 s on 4 vCPUs (AMD EPYC).", "Together these used 27 vCPU-minutes."]}}